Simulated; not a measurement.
{"formula": "Y2Ti2O7", "space_group": "Fd-3m", "property": "the elastic constants, and the bulk, shear and Young's moduli", "method": {"name": "small strains, starting from the crystal as relaxed in revPBE", "program": "our DFT code", "run_in": "revPBE", "as_run": ["Our DFT code strained the relaxed crystal, in revPBE."], "in_general": "The cell is strained slightly along each independent direction, its atoms are relaxed, and the elastic constants are read from the stresses, in the ground state's own method and magnetic order. The moduli are Hill's means for a dense polycrystal at 0 K. They say how a perfect crystal gives at first, and nothing of when it yields or breaks. Our DFT code, VASP or ABINIT gives the forces and stresses, and our own scripts fit the constants to them. Outside our DFT code they also relax the atoms, and they correct VASP's stress for its cutoff."}, "notes": ["Our DFT code strained the relaxed crystal, in revPBE."], "values": {"bulk_modulus_in_GPa": 176, "shear_modulus_in_GPa": 95, "Young's_modulus_in_GPa": 241}, "structure": {"origin_choice": 2, "cell": {"a": 10.217}, "sites": [["Y", "16c", 0, 0, 0], ["Ti", "16d", 0.5, 0.5, 0.5], ["O", "8a", 0.125, 0.125, 0.125], ["O", "48f", 0.4205, 0.125, 0.125]], "relaxed_in": "revPBE", "starting_structure": "a measured one from the Crystallography Open Database"}, "notes_on_the_results": {"notes": ["Elastic constants in GPa (atoms relaxed under strains of about 1%): C₁₁ = 320, C₁₂ = 104, C₄₄ = 86.9.", "A polycrystal, by Hill's mean: bulk modulus 176 GPa, shear modulus 94.8 GPa, Young's modulus 241 GPa, Poisson's ratio 0.27."]}, "run_times": {"this_calculation": ["Our DFT code, revPBE relaxation in a fixed cell for the elastic constants (22 atoms, 4×4×4 k-mesh, 5 steps): 9 s on 16 vCPUs (AMD EPYC).", "Our DFT code, revPBE relaxation in a fixed cell for the elastic constants (22 atoms, 4×4×4 k-mesh, 5 steps): 52 s on 4 vCPUs (Intel Xeon).", "Together these used 5.9 vCPU-minutes."]}}